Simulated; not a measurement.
{"material": "amorphous Ge₃₅Te₆₅", "family": "chalcogenide glasses", "design": {"Ge": 35, "As": 0, "Sb": 0, "Si": 0, "Ga": 0, "chalcogens": {"Te": 100}}, "nominal_atomic_percent": {"Ge": 35, "Te": 65.0}, "method": "A learned potential (a NEP fitted to r²SCAN-D3) cooled 16 melts of about 400 atoms from 1400 K at 0.5 K/ps in LAMMPS. The melts were cooled under 0.1 GPa, which was then released. The densities and neighbours are the potential's, at 300 K, over the 16 that stayed amorphous. The mean coordination counts an atom's neighbours, which lie within 1.18 times the sum of the covalent radii. The neighbours are counted in the same way. The rest are means over small cells, which the potential quenched faster. r²SCAN-D3 in the DFT code relaxed the atoms without spin, in a cell whose volume the potential had set, and HSE06 was run on the result. A gap lies between a cell's highest filled and lowest empty levels at Γ. The gap without tail states leaves about four orbitals per hundred atoms out of each band. The formation energy is from the elements' crystals, with no correction. The quench is many orders of magnitude faster than any real melt's, and the glass has no hydrogen or pores, so a deposited film may be denser or lighter. This composition may crystallise or unmix when it is really melted. In tests r²SCAN-D3 lowered the potential's resting cells by 20 to 75 meV/atom, so the potential's structures are approximate.", "check_against_measurements": {"summary": "This method's density was compared with 44 bulk chalcogenide glasses. It was 5% low on average and 12% low at worst, and a change between any two was off by 4.4% (root mean square). Between like glasses of one series it did no better than keeping the volume of an atom constant. The error follows the composition, for a reason that is unchecked. Ge–As–Se glasses with at most 25% Ge and at least 60% Se were 6 to 10% too light and GeS₂ 12%, while selenides with 33 to 40% Ge were within 2%, glasses with Ga within about 3%, and tellurides 0 to 5% too light. The number density is the same quantity over the known mean mass, so it has the same errors. No deposited film was compared, and nor was any gap, formation energy or coordination number.", "properties": {"density": {"bar": "met", "least_change_taken_as_resolved": "13%"}, "number density": {"bar": "met", "least_change_taken_as_resolved": "13%"}}}, "density_g_per_cm3": {"mean": 5.313, "standard_error": 0.016}, "atoms_per_nm3": {"mean": 29.529, "standard_error": 0.091}, "mean_coordination": {"mean": 2.821, "standard_error": 0.006}, "formation_energy_ev_per_atom": {"mean": 0.052, "standard_error": 0.002}, "r2scan_gap_ev": {"mean": 0.481, "standard_error": 0.033}, "r2scan_gap_without_tail_states_ev": {"mean": 0.9, "standard_error": 0.023}, "hse06_gap_ev": {"mean": 0.728, "standard_error": 0.037}, "hse06_gap_without_tail_states_ev": {"mean": 1.207, "standard_error": 0.023}, "each_glass_density_g_per_cm3": [5.417, 5.35, 5.35, 5.234, 5.359, 5.231, 5.396, 5.257, 5.295, 5.265, 5.267, 5.349, 5.222, 5.407, 5.344, 5.268], "neighbours": {"Ge": {"Ge": {"number": 0.303, "distance_angstrom": 2.553}, "Te": {"number": 3.483, "distance_angstrom": 2.702}}, "Te": {"Ge": {"number": 1.875, "distance_angstrom": 2.702}, "Te": {"number": 0.426, "distance_angstrom": 2.893}}}, "small_cells": {"asked": 6, "relaxed": 6, "with_hse06": 6, "whose_relaxation_ended_early": 0, "with_crystalline_order": 0}, "run_times": ["a learned potential's quench at 0.5 K/ps in LAMMPS, 4 melts to a run, 4 runs (400 atoms): 8,235 to 8,258 s each on 4 vCPUs (AMD EPYC).", "a learned potential's quench of 6 small cells in LAMMPS (80 atoms): 218 s on 4 vCPUs (AMD EPYC).", "r²SCAN-D3 relaxation, 6 runs (80 atoms): 145 to 520 s each on 16 vCPUs (AMD EPYC, Intel Xeon).", "r²SCAN-D3 single point, 6 runs (80 atoms): 10 to 17 s each on 16 vCPUs (AMD EPYC).", "HSE06 single point, 6 runs (80 atoms): 27 to 56 s each on 16 vCPUs (AMD EPYC)."]}